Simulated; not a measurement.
{"formula": "DyNbO4", "space_group": "I4_1/a", "property": "band gap under pressure", "method": {"name": "r²SCAN, from cells of slightly less and more volume with the shape and atoms relaxed, at 0 K", "program": "our DFT code", "known_error": "In our tests of r²SCAN on nine mostly stiff crystals without moments, the gap's dE/d ln V was on average 1.0 eV from the measured one and its dE/dP 7 meV per GPa, though a soft crystal's error per GPa can be many times that; none of those tests used our PAW files with 4f in the core."}, "notes": ["With 4f held in the core, the band edges are those of the other electrons, and the real crystal may have a 4f level between them.", "The remaining notes are on the crystal's structure and ground state.", "Dy is calculated as trivalent, with its 4f electrons held in the core, so their moment and levels are left out. Its PAW file is pslibrary's, regenerated with an added f projector that was set by agreement with VASP.", "The gap in r²SCAN is usually too narrow, but the 4f levels that are left out, above all Pr's and Tb's, can really lie inside a wide gap, and make the real one narrower still."], "caution": "Some of these results are doubtful; see the notes after them.", "values": {"gap_slope_with_pressure_meV_per_GPa": 0.3, "gap_slope_with_log_volume_eV": -0.04, "least_direct_gap_slope_with_log_volume_eV": -0.92, "hydrostatic_bulk_modulus_GPa": 144}, "structure": {"origin_choice": 2, "cell": {"a": 5.191, "c": 10.965}, "sites": [["Dy", "4a", 0, 0.25, 0.125], ["Nb", "4b", 0, 0.25, 0.625], ["O", "16f", 0.1778, 0.0003, 0.2852]], "relaxed_in": "r²SCAN", "starting_structure": "a calculated one from the Materials Project"}, "ground_state": {"method": "r²SCAN", "program": "our DFT code", "energy_above_hull_meV_per_atom": 0, "band_gap_eV": 4.37, "magnetic_order_without_4f_moments": "none"}, "notes_on_the_results": {"notes": ["With 2% less and more volume (steps of 0.02 in ln V), and the shape and atoms relaxed, the pressure changes by +3.01 and −2.76 GPa, which is a bulk modulus of 144 GPa. Each 1% of volume changes a by 0.27% and c by 0.46%.", "The r²SCAN gap changes by +1 meV when squeezed and by −1 meV when stretched, so dE/d ln V is −0.04 eV and dE/dP is 0.3 meV per GPa.", "The least direct gap changes by +18 meV when squeezed and by −19 meV when stretched, so its dE/d ln V is −0.92 eV and its dE/dP is 6.4 meV per GPa.", "In this method a strain lowers the structure's energy, so it is mechanically unstable, and these results are for it with its symmetry kept.", "A slope of under 1 eV in the volume is within the method's error, so even its sign is unsure."]}, "run_times": {"this_property": ["Our DFT code, r²SCAN relaxation in a fixed cell, 5 runs (12 atoms, 245 k-points): from 6 s (1 step) to 12 s (3 steps) on 16 vCPUs (AMD EPYC), summing to 44 s.", "Our DFT code, r²SCAN single point with band energies, 3 runs (12 atoms, 75 k-points, bands at 27 k-points): 10 to 11 s each on 4 vCPUs (AMD EPYC), summing to 31 s.", "Together these used 14 vCPU-minutes."]}}